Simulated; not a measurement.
{"property": "migration barrier, by several methods", "host": "BAs", "host_structure": "zinc-blende", "defect": "interstitial Au", "charge": 1, "unpaired_electrons": 0, "definition": "The highest point of the lowest path that was found on which the guest can travel without end in at least one direction, counted from the defect's lowest form (a form is a relaxed local minimum), at a fixed charge and spin. As for diffusion in equilibrium, the path needn't pass through that form, though a guest that starts there has to get out of it first. The guest may take a host atom's site while that atom stays beside it (within 3.3 Å for the lowest form, unless the path has a lower one, and about 4.7 Å on the way, or 0.3 Å more in the larger cell). It leaves out the energy to form the defect, and any trapping at others. That path is r²SCAN's, for travel in all three dimensions. A rough first look in r²SCAN tried the charges +3, +1, 0 and −1, and set aside +3, for which it had no lowest form that held its carriers. This one was taken as the lowest of the rest over part of the gap. It needn't be the stable one at a given Fermi level.", "in_every_method": "The structures are r²SCAN's, in fixed supercells on the host's r²SCAN lattice, and the other methods' values are at those. A method shares the doubts of those that it builds on. There is no zero-point, thermal or spin–orbit term, and the two functionals have no added dispersion term. The values are for supercells with no spin polarisation, and a state with opposite moments on two parts of the defect can be lower. A charged cell has a uniform background, and no correction, which would nearly cancel in a barrier.", "check_against_measurements": "Only the two functionals were set against measurements of anything like this defect. The search can miss a lower form or path, which no later method would mend, and a measured barrier can include trapping or be along a harder direction.", "methods": [{"method": "r²SCAN", "program": "dft", "how": "Plane-wave PAW DFT, on the host's r²SCAN lattice, with the supercell fixed and all atoms free. Forms were relaxed from many starts and joined by climbing-image elastic bands, in r²SCAN at 420 eV, in 64 sites with 2×2×2 k-points. The search then went on from its low forms and hops in 216 sites with one mean-value k-point. In all it took 78 relaxations and 66 bands in r²SCAN. r²SCAN's barrier is from single points on the deciding structures, at 520 eV with 2×2×2 k-points. Those runs were made earlier, and aren't among the times below.", "known_error": "It missed 10 loosely measured barriers of interstitials, most in nitrides, by 0.43 eV on average (at worst 1.15 too low).", "barrier_eV": 0.68}, {"method": "HSE06", "program": "dft", "how": "r²SCAN's value, plus the change from r²SCAN to HSE06 in self-consistent single points, in 64 sites at 520 eV with 2×2×2 k-points.", "known_error": "With its own structures it did about as well as r²SCAN on those.", "barrier_eV": 0.74}, {"method": "RPA+ on r²SCAN's orbitals", "program": "dft", "how": "r²SCAN's value, plus the change from r²SCAN to exact exchange with random-phase correlation and a local short-range correction, evaluated once on r²SCAN's orbitals. That is for the whole cell of 64 sites at 500 eV, without the cores' correlation, at the one k-point (½, ½, 0).", "known_error": "It wasn't checked on this sort of defect, and was no nearer than r²SCAN to other guests' measured barriers. Another k-point moved its change by up to 0.24 eV in a test with a small gap, and by 0.03 or less in four others.", "barrier_eV": 0.65, "each_run_with_its_scf": ["12.7 minutes on 32 vCPUs, with 18 GiB", "13.4 minutes on 32 vCPUs, with 18 GiB"]}, {"method": "RPA+ on HSE06's orbitals", "program": "dft", "how": "HSE06's value, plus the change from HSE06 to exact exchange with random-phase correlation and a local short-range correction, evaluated once on HSE06's orbitals. That is for the whole cell of 64 sites at 500 eV, without the cores' correlation, at the one k-point (½, ½, 0).", "known_error": "It wasn't checked on this sort of defect, and was no nearer than r²SCAN to other guests' measured barriers. Other k-points moved its change by up to 0.05 eV in five hops in Si and Ge.", "barrier_eV": 0.66, "each_run_with_its_scf": ["17.2 minutes on 32 vCPUs, with 22 GiB", "12.7 minutes on 32 vCPUs, with 22 GiB"]}, {"method": "CCSD(T) embedded in RPA+", "program": "dft", "how": "The value in RPA+ on HSE06's orbitals, plus the change when coupled cluster with singles, doubles and perturbative triples replaces it for 54 electrons on and around 1 Au, 3 B and 2 As, in the same cell and at the same k-point. It keeps about 8 to 11 virtual natural orbitals for each occupied one, with an MP2 correction for more. The rest of the crystal stays in RPA+.", "known_error": "It wasn't checked on this sort of defect, and was no nearer than r²SCAN to other guests' measured barriers. A larger region or more virtual orbitals moved it by up to 0.03 eV in five simple closed-shell hops.", "doubts": ["Some of these results are doubtful; see the notes after them."], "barrier_eV": 0.64, "each_run_with_its_scf_and_rpa": ["33.9 minutes on 32 vCPUs, with 30 GiB", "39.3 minutes on 32 vCPUs, with 30 GiB"], "notes_on_the_results": {"doubts": ["The region's orbitals weren't clearly set apart from the rest in both structures, so the two regions may not be alike."]}}], "warnings_in_those_runs": {"correlation_precision": "With these settings, the correlated method runs partly below double precision."}, "structures": {"about": "r²SCAN's places in the smaller cell, in Å, of the atoms near the change, at the minimum and then at the saddle, where like atoms are paired by nearness. The saddle needn't lie beside the minimum, so the arrows needn't show a single hop, and an atom's periodic image may be nearer to the guest than the place that is shown. A star marks CCSD(T)'s region.", "unit_cell_ang": [[4.784, 0.0, 0.0], [0.0, 4.784, 0.0], [0.0, 0.0, 4.784]], "supercell_ang": [[0.0, 0.0, 9.568], [9.568, 0.0, 0.0], [0.0, 9.568, 0.0]], "atoms": ["Au* 0.00 0.00 0.00 → -0.57 -0.79 0.26", "B* -0.34 -1.09 1.71 → -0.55 -0.80 2.15", "B* -0.61 1.79 -1.08 → -0.59 1.71 -1.06", "As* -2.19 0.68 0.03 → -2.16 0.80 -0.04", "As* 0.74 -2.28 0.30 → 1.03 -2.38 -0.03", "B* 1.92 -0.82 -1.00 → 1.95 -0.84 -1.06", "As 0.69 0.42 -2.35 → 0.64 0.39 -2.18", "B 1.83 1.58 1.43 → 1.82 1.58 1.41", "B -3.06 -0.80 -1.03 → -3.06 -0.76 -1.06", "B -0.56 -3.25 -0.97 → -0.52 -3.30 -1.06", "As 0.70 0.36 2.74 → 0.73 0.49 2.81", "As 0.64 2.86 0.22 → 0.62 2.79 0.22", "As -1.74 -1.97 -2.14 → -1.75 -1.99 -2.18", "As 3.07 0.40 0.22 → 3.03 0.38 0.22", "As -1.79 -2.03 2.65 → -1.84 -2.09 2.81"]}, "run_times": ["r²SCAN single point, in the DFT code, 2 runs (65 atoms): 21 s each on 16 vCPUs (AMD EPYC).", "HSE06 single point, in the DFT code, 2 runs (65 atoms): 88 s each on 16 vCPUs (AMD EPYC).", "RPA+ single point on r²SCAN's orbitals, in the DFT code, 2 runs (65 atoms): 765 to 806 s each on 32 vCPUs (AMD EPYC).", "RPA+ single point on HSE06's orbitals, in the DFT code, 2 runs (65 atoms): 765 to 1,031 s each on 32 vCPUs (AMD EPYC).", "CCSD(T) within RPA+ single point on HSE06's orbitals, in the DFT code, 2 runs (65 atoms): 2,034 to 2,362 s each on 32 vCPUs (AMD EPYC)."]}